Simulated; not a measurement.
{"formula": "Pb2Cu2Cl7", "space_group": "C2/m", "property": "magnetic ground state among collinear orders", "method": {"name": "r²SCAN+U+rVV10 (U = 3 eV on Cu)", "program": "dft", "known_error": "It can choose the wrong order, or give one to a crystal that really has none, and on three antiferromagnets of divalent Cu in our tests, r²SCAN with a U made the strongest coupling 1.3 to 1.9 times the measured one. Its competing phases and elements may have used any of our builds. Put on one zero, their energies agreed within 0.13 meV per atom in nine of ten, but about one magnetic run in fifty ended in another state."}, "notes": ["The moments are spins alone, and a site's is that within a sphere whose radius is about 0.4 of its atom's shortest bond.", "A label such as Cl1 counts that element's sites, in the structure's order.", "The values with spin–orbit coupling rest on a further run, with no atom moved and the spins started along c. All the others leave it out.", "In our tests on five chlorides and bromides, the gap in r²SCAN with a U was up to 1.5 eV too narrow.", "Where Cu is beyond divalent, the gap and the moments can be false: r²SCAN with a U gave both to LaCuO₃, whose films are paramagnetic metals (Wang et al., arXiv:2504.07369, 2025)."], "caution": "Some of these results are doubtful; see the notes after them.", "structure": {"cell": {"a": 8.942, "b": 10.52, "c": 6.463, "beta": 98.74}, "sites": [["Pb", "4g", 0, 0.2815, 0], ["Cu", "4i", 0.2431, 0, 0.4477], ["Cl", "2c", 0, 0, 0.5], ["Cl", "4i", 0.371, 0, 0.783], ["Cl", "8j", 0.2235, 0.3191, 0.7344]], "relaxed_in": "r²SCAN+U+rVV10 (U = 3 eV on Cu)", "starting_structure": "a calculated one from the Alexandria database"}, "values": {"magnetic_order": "antiferromagnetic", "kind_of_order_is_decided_in_this_method": true, "net_moment_μB_per_formula_unit": 0.0, "site_moments_μB": {"Cu": [0.33, -0.33], "Cl1": [0.11, -0.11]}, "with_spin_orbit": {"sizes_of_spin_moments_μB": {"Cu": 0.32}}, "without_it_on_the_same_k_points": {"sizes_of_spin_moments_μB": {"Cu": 0.33}}, "list_of_orders": [{"order": "the ground state's order (spins opposed in none of the Cu–Cu pairs at 4.50 Å, none at 4.54 Å, none at 5.30 Å and all at 6.46 Å)", "energy_meV_per_magnetic_atom": -1.1}, {"order": "spins opposed in none of the Cu–Cu pairs at 4.50 Å, none at 4.54 Å, all at 5.30 Å and all at 6.46 Å", "energy_meV_per_magnetic_atom": -1.0}, {"order": "spins opposed in none of the Cu–Cu pairs at 4.50 Å, all at 4.54 Å, half at 5.30 Å and none at 6.46 Å", "energy_meV_per_magnetic_atom": -0.9}, {"order": "spins opposed in none of the Cu–Cu pairs at 4.50 Å, none at 4.54 Å, all at 5.30 Å and none at 6.46 Å", "energy_meV_per_magnetic_atom": 0.0}, {"order": "parallel spins", "energy_meV_per_magnetic_atom": 0}, {"order": "spins opposed in all of the Cu–Cu pairs at 4.50 Å, all at 4.54 Å, all at 5.30 Å and all at 6.46 Å", "energy_meV_per_magnetic_atom": 112}]}, "ground_state": {"method": "r²SCAN+U+rVV10", "program": "dft", "energy_above_hull_meV_per_atom": 97}, "notes_on_the_results": {"notes": ["By their coarse meshes of k-points, the list's energies can be several meV off.", "Spins are parallel out to 5.30 Å, and opposed in all of the Cu–Cu pairs at 6.46 Å and in all at 6.69 Å. The pairs that Cl bridges at over 140° are Cu–Cl–Cu at 4.50 Å (180°), all parallel.", "This is the lowest state found from 19 collinear starts. The list's distances and energies, per Cu, are from rougher runs with fewer k-points, on the structure relaxed from parallel spins. With the full k-points, and relaxed only where that promised a gain, this state lies 1.1 meV per Cu below parallel spins. Relaxing this order promised next to no gain, so its structure is the one to which the parallel start relaxed. The list leaves out further states, from 0.0 up. In the list, the state at +112 is a metal.", "The electrons with a U may settle in several states, and this is the lowest that a search found in this cell."]}}